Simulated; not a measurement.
{"formula": "Y3P2S", "space_group": "Immm", "property": "orbital make-up of the electronic states", "method": {"name": "r²SCAN, with Löwdin's projections of the states", "program": "our DFT code", "known_error": "In our tests on 61 crystals, our DFT code and VASP agreed within 0.05 eV on a centre and 1 point on a share nine times in ten, but another choice of orbitals often changes a share by 10 to 60% of itself, and typically moves a centre by 0.1 eV, or by 0.3 for an early metal's d and 0.7 for a metal's p."}, "notes": ["Our DFT code projects the states on free atoms' orbitals, made orthogonal by Löwdin's method, and our own script averages over energy, so counts and shares are approximate.", "A shell's centre is the mean energy of the middle 80% of its filled states, over all its element's atoms, and its marks are the means around their 10% and 90% points. Its count includes its share of the bonds, so a formally empty shell has one too.", "Energies are from the Fermi level, and states are counted down to −17 eV. A shell may have gaps between its marks, so its centre is a mean and needn't be a level. Weight in a distant band can pull a mark far out, and the centre too.", "Densities of states are of both spins, and are converged to about 5%, except beside narrow peaks and in dips. Those at the Fermi level are averaged over about 0.1 eV, so beside a steep edge they take in its tail.", "The rest of the states lies in shells that aren't named, such as most elements' outer s, or in no orbital, as between the atoms. Most metals' empty p shells aren't projected on, so their neighbours' counts and shares take in part of that weight.", "The d shell of Y is wide enough to take in part of the neighbours' states, so its weight in the filled states and at the Fermi level can be too high."], "structure": {"cell": {"a": 3.985, "b": 5.624, "c": 11.953}, "sites": [["Y", "2a", 0, 0, 0], ["Y", "4i", 0, 0, 0.329], ["P", "4j", 0.5, 0, 0.1656], ["S", "2d", 0.5, 0, 0.5]], "relaxed_in": "r²SCAN", "starting_structure": "a calculated one from the Open Quantum Materials Database"}, "values": {"filled_shells": {"Y 4d": {"electrons_per_atom": 2.0, "centre_eV": null, "lower_mark_eV": null, "upper_mark_eV": -1.0}, "P 3p": {"electrons_per_atom": 4.0, "centre_eV": -3.21, "lower_mark_eV": -4.5, "upper_mark_eV": -2.3}, "S 3p": {"electrons_per_atom": 4.7, "centre_eV": -5.01, "lower_mark_eV": -5.7, "upper_mark_eV": -3.6}}, "states_at_the_fermi_level_per_eV_per_atom": 0.24, "mean_states_per_eV_per_atom_in_ranges_from_the_fermi_level": {"−1.5 to 0 eV": 0.11, "−0.3 to 0 eV": 0.21, "0 to 0.3 eV": 0.27, "0 to 1.5 eV": 0.4}, "shares_at_the_fermi_level_percent": {"Y 4d": 80, "P 3p": 10, "S 3p": 4, "the rest": 6}, "states_at_the_fermi_level_per_eV_per_atom_of_its_element": {"Y 4d": 0.38, "P 3p": 0.074, "S 3p": 0.052}}, "ground_state": {"method": "r²SCAN", "program": "our DFT code", "energy_above_hull_meV_per_atom": 0, "magnetic_order": "none"}, "notes_on_the_results": {"notes": ["Part of Y 4d lies far down, among the s bands, which pull its lower mark down to −9.9 eV, and can pull its centre too, which comes out at −3.92 eV, so neither is given as a value.", "Within 1.5 eV of the Fermi level the density of states, per eV and atom and averaged over about 0.1 eV, is highest (0.57) at the upper end of that range. Within 1.5 eV of the Fermi level it is lowest (0.014) at −1.45 eV."]}, "run_times": {"this_property": ["Our DFT code, r²SCAN single point with density of states (6 atoms, 9×9×9 k-mesh, 17×17×17 k-mesh for the density of states): 18 s on 16 vCPUs (AMD EPYC)."]}}